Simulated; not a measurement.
{"formula": "MnGe2Cl6", "space_group": "C2/m", "property": "magnetocrystalline anisotropy and orbital moments", "method": {"name": "r²SCAN with spin–orbit coupling, in the projected form, by second variation", "program": "dft", "known_error": "On insulators with first-row d³ or high-spin d⁵ ions in our tests, it missed the measured anisotropy by up to 0.35 meV per magnetic atom. On eight of those in the DFT code, second variation missed by up to 0.13 meV, which was half of that crystal's measured value, and gave the wrong sign for one with a tiny anisotropy. r²SCAN has no unique form for spins that can tilt. On 60 random magnets with small cells, in the DFT code but with older PAW data and coarser k-meshes, the spin–orbit part in its multicollinear form, which we trust less, differed from the projected form's by a median of 21%, and had the other sign for 6. In the projected form, second variation came within 10% of self-consistent runs for 56 of the 58 of those that had both."}, "notes": ["The anisotropy is for 0 K, and includes the dipolar energy. We haven't tested the orbital moments against measurements.", "An element's sites are numbered as they come in the structure.", "The remaining notes are on the crystal's structure and ground state.", "In our tests on five chlorides and bromides, the gap in r²SCAN with a U was up to 1.5 eV too narrow.", "r²SCAN+U+rVV10 can choose the wrong magnetic order, or give one to a crystal that really has none."], "caution": "Some of these results are doubtful; see the notes after them.", "structure": {"cell": {"a": 13.597, "b": 3.792, "c": 8.187, "beta": 86.94}, "sites": [["Mn", "2a", 0, 0, 0], ["Ge", "4i", 0.3822, 0, 0.6471], ["Cl", "4i", -0.034, 0, 0.296], ["Cl", "4i", 0.2388, 0, 0.3227], ["Cl", "4i", 0.375, 0, 0.9487]], "relaxed_in": "r²SCAN+U+rVV10 (U = 1.7 eV on Mn)", "starting_structure": "a calculated one from the Alexandria database"}, "values": {"anisotropy_constant_MJ_per_m3": 0.023, "anisotropy_energy_meV_per_magnetic_atom": 0.03, "easy_axis": "[1 −0.09 0.27]", "hard_axis": "[0.01 1 0]", "direction_is_clear_of_the_known_error": false, "orbital_moments_μB": {"spins along [1 −0.09 0.27]": {"Mn": 0.006}, "spins along [−0.13 0.01 1]": {"Mn": 0.004}}}, "ground_state": {"method": "r²SCAN+U+rVV10", "program": "dft", "energy_above_hull_meV_per_atom": 37, "magnetic_order": "antiferromagnetic"}, "notes_on_the_results": {"notes": ["In the calculated order, spins are opposed in all of the Mn–Mn pairs at 3.79 Å. The real crystal's pattern can be another.", "Spin–orbit coupling is added to the collinear state by second variation. In r²SCAN the spin moments within atomic spheres are Mn ±4.39, Cl1 ±0.03 μB. This calculation leaves out the U, so its moments and gap differ from the ground state's. Without spin–orbit coupling, and on a rough k-mesh, the gap is about 3.0 eV.", "The easiest direction comes out as [1 −0.09 0.27]. Spins along [−0.13 0.01 1] cost 0.0296 meV per magnetic atom more, and along [0.01 1 0], the hardest, 0.0636. The barrier between the first two is K = 0.0225 MJ/m³. K is less than semilocal functionals usually miss by in an insulator, so which direction is easier isn't settled. The order has less symmetry than the crystal, and this is for the domain whose spins are reversed by the shortest step along [110] and kept by that along [1 −1 0].", "In meV per magnetic atom, the energy along [−0.13 0.01 1] less that along [1 −0.09 0.27] is made of +0.0333 from spin–orbit coupling in second variation and −0.0036 from the dipolar fields between the atoms (without a sample's shape). Half the change in each element's spin–orbit energy is Mn +0.0153, Ge −0.0080, Cl +0.0248. That splits what two elements cause together equally between them, and would add up to the first part if second order were exact.", "Orbital moments are means over a site's atoms, projected on orthogonalised (Löwdin) atomic orbitals, in second variation, and positive where parallel to the atom's spin.", "The dipolar part is summed over the spin density of the run without spin–orbit coupling. It leaves out each atom's field on itself, taking an atom to be all the points that lie nearest to it. With touching spheres as the atoms, it would be +0.0006 meV per magnetic atom, in place of −0.0036.", "In its projected form, r²SCAN sees the spin density only along the direction that is being tested, so a tilt of the spins away from that direction has no exchange field.", "The finest k-mesh has 192 points, with a smearing of 0.05 eV. The directions are compared by their free energies at that smearing. The PAW data and the cutoff, of 528 eV, are the defaults of the DFT code.", "The remaining notes are on the crystal's structure and ground state.", "The crystal's relaxation moved far from the starting structure."]}, "run_times": {"this_property": ["r²SCAN single point (18 atoms, 24 k-points, spin-polarised): 36 s on 4 vCPUs (Intel Xeon).", "NumPy and SciPy, dipolar sum over the spin density: 31 s on 4 vCPUs (Intel Xeon).", "r²SCAN single point with force-theorem magnetic anisotropy, continued from the converged state, 2 runs (18 atoms, 24 k-points, spin-polarised): 2.6 min and 9.9 min (192-point k-mesh for the non-self-consistent bands) on 4 vCPUs (Intel Xeon).", "Together these used 54 vCPU-minutes."]}}